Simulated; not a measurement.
{"formula": "La7Rh2Ge2", "space_group": "Imm2", "property": "relaxed structure and formation energy", "method": {"name": "r²SCAN", "program": "dft", "known_error": "On alloys and other crystals with few anions or none in our tests, it missed measured formation enthalpies by 0.05 eV per atom and volumes by 1.5% on average. Its competing phases and elements may have used any of our builds. Put on one zero, their energies agreed within 0.13 meV per atom in nine of ten, but about one magnetic run in fifty ended in another state."}, "notes": ["A learned potential took the relaxation's first steps, and DFT finished it. No distortion of lower symmetry was looked for, except any that an order of spins or orbitals brings, so the crystal may be unstable against one.", "The hull is built from a list of measured and predicted phases of these elements, in the same method. Most of those were relaxed by a learned potential and then loosely by DFT, which in a few left the potential's cell as it was.", "In our tests the cohesive energies of 22 transition metals missed by 0.4 eV per atom on average, and a compound carries its elements' errors in proportion.", "The states at the Fermi level are averaged over about 0.1 eV.", "A label such as La1 counts that element's sites, in the structure's order.", "The formation energy is relative to double hcp La, fcc Rh and diamond Ge.", "Our list of phases has no other structure of this formula, so none was compared."], "caution": "Some of these results are doubtful; see the notes after them.", "values": {"formation_energy_eV_per_atom": -0.682, "energy_above_hull_meV_per_atom": 83, "cohesive_energy_eV_per_atom": 4.88, "band_gap_eV": 0.0, "states_at_fermi_level_per_eV_per_atom": 0.79, "unenhanced_sommerfeld_coefficient_mJ_per_K2_per_mol_of_atoms": 1.86, "density_g_per_cm3": 6.92, "volume_Å3_per_atom": 28.89, "magnetic_order": "ferromagnetic", "kind_of_order_is_decided_in_this_method": false, "net_moment_μB_per_formula_unit": 1.5, "dimensions_of_bonding": 3, "is_polar": true, "nearest_neighbours_Å": {"La–Rh": 2.68, "La–Ge": 3.1}, "neighbours": {"La1": "3 Rh (2 at 3.02 and 1 at 3.22 Å), 2 Ge at 3.38 Å and 8 La (4 at 3.73 and 4 at 3.93 Å)", "La2": "3 Rh (1 at 3.03 and 2 at 3.38 Å), 6 La (1 at 3.16, 2 at 3.56 and 3 at 3.86 Å) and 2 Ge at 3.25 Å", "La3": "1 Rh at 2.68 Å, 3 Ge (2 at 3.10 and 1 at 3.17 Å) and 7 La at 3.56 to 3.86 Å", "La4": "2 Rh at 2.96 Å (97° apart), 3 Ge (2 at 3.38 and 1 at 3.50 Å) and 7 La at 3.64 to 3.93 Å", "Rh1": "7 La (4 at 2.96, 2 at 3.03 and 1 at 3.22 Å)", "Rh2": "8 La (2 at 2.68, 2 at 3.02 and 4 at 3.38 Å, the nearest two 155° apart)", "Ge": "9 La at 3.10 to 3.50 Å"}, "lowest_mixture_of_other_formulas": [{"formula": "La5RhGe2", "space_group": "Pnma", "share_of_atoms": 0.727, "formation_energy_eV_per_atom": -0.822, "structure_is_by_analogy": true}, {"formula": "La7Rh3", "space_group": "P6_3mc", "share_of_atoms": 0.151, "formation_energy_eV_per_atom": -0.572, "structure_is_from": "the Materials Project"}, {"formula": "La5Rh3", "space_group": "P-1", "share_of_atoms": 0.121, "formation_energy_eV_per_atom": -0.67, "structure_is_from": "Alexandria"}], "energy_above_that_mixture_meV_per_atom": 83}, "structure": {"cell": {"a": 4.437, "b": 14.533, "c": 9.855}, "sites": [["La", "2a", 0, 0, 0], ["La", "4d", 0, 0.1087, 0.4113], ["La", "4d", 0, 0.3199, 0.6496], ["La", "4d", 0, 0.3708, 0.2309], ["Rh", "2a", 0, 0, 0.6733], ["Rh", "2b", 0, 0.5, 0.7078], ["Ge", "4d", 0, 0.2295, 0.9428]], "relaxed_in": "r²SCAN", "before_relaxation": {"source": "a calculated one from the Alexandria database", "space_group": "Imm2", "cell": {"a": 4.399, "b": 14.743, "c": 9.779}, "sites": [["La", "2a", 0, 0, 0], ["La", "4d", 0, 0.1093, 0.4064], ["La", "4d", 0, 0.3185, 0.6431], ["La", "4d", 0, 0.3718, 0.2302], ["Rh", "2a", 0, 0, 0.6713], ["Rh", "2b", 0, 0.5, 0.7087], ["Ge", "4d", 0, 0.2302, 0.936]]}}, "notes_on_the_results": {"notes": ["The magnetic order is undecided, since a rougher run with opposed spins, which are slight within the atomic spheres, ended near or below parallel spins and wasn't followed up. DFT often gives a metal weak moments that the real one lacks, so this one's may not be real."]}, "run_times": {"relaxation_and_ground_state": ["The learned potential PET-MAD, first guess at the structure, which DFT may not use (11 atoms): 12 s on 4 vCPUs (AMD EPYC).", "r²SCAN single point, 5 runs (11 atoms): from 48 s (128 k-points, light settings) to 2.3 min (128 k-points, spin-polarised, light settings) on 4 vCPUs (Intel Xeon), summing to 8.8 min.", "r²SCAN single point, 6 runs (spin-polarised): from 43 s to 5.7 min (both of those: 22 atoms, 64 k-points, light settings) on 16 vCPUs, summing to 15 min.", "r²SCAN relaxation, 2 runs (11 atoms, 135 k-points, 6 steps): 40 s and 4.6 min (spin-polarised) on 16 vCPUs (Intel Xeon).", "r²SCAN single point with band energies (11 atoms, 288 k-points, bands at 148 k-points, spin-polarised): 3.3 min on 16 vCPUs (Intel Xeon).", "Together these used 7.0 vCPU-hours."]}}